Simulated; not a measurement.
{"formula": "K2ZnGeBr6", "space_group": "R3", "property": "refractive index and optical absorption", "method": {"name": "r²SCAN+rVV10 by independent particles, moved to HSE06's gap, without excitons, local fields, phonons or spin–orbit coupling", "program": "dft", "known_error": "In our tests on 54 crystals with direct gaps over 1.2 eV, it missed the refractive index measured below the gap by 3% on average, while Abbe numbers were about a quarter too high, and absorption near the edge was often only half the measured."}, "notes": ["The onsets share the error of HSE06's gap. In our tests on 31 oxides and halides of Zn, Cd, Ga, In, Ge, Sn or Sb, HSE06's gap was nearly always narrower than the measured one, by 0.55 eV on average.", "Coordinates of k are in the reciprocal axes of the conventional cell.", "The remaining notes are on the crystal's structure and ground state.", "The gap of a halide in r²SCAN+rVV10 is typically 25 to 35% too narrow, by our tests."], "caution": "The crystal's structure or ground state is in some doubt; see the notes after the results.", "structure": {"cell": {"a": 7.551, "c": 20.482}, "sites": [["K", "3a", 0, 0, 0], ["K", "3a", 0, 0, 0.4882], ["Zn", "3a", 0, 0, 0.2316], ["Ge", "3a", 0, 0, 0.765], ["Br", "9b", 0.0697, 0.3325, 0.8807], ["Br", "9b", 0.0908, 0.7497, 0.3708]], "relaxed_in": "r²SCAN+rVV10", "starting_structure": "a calculated one from the Alexandria database"}, "values": {"refractive_index_at_long_wavelengths": 1.85, "electronic_permittivity": 3.44, "refractive_index_at_589_nm": 1.92, "refractive_index_at_589_nm_by_polarisation": {"across c": 1.95, "along c": 1.87}, "birefringence_at_long_wavelengths": 0.075, "birefringence_at_589_nm": 0.079, "abbe_number": 17, "onset_of_direct_absorption_at_1_per_μm_eV": 3.61, "onset_above_band_gap_eV": 0.07, "onset_of_direct_absorption_at_10_per_μm_eV": 3.88, "direct_absorption_at_589_nm_per_μm": 0, "efficiency_of_an_ideal_solar_cell_0.5_μm_thick_by_direct_absorption_percent": 0.8}, "ground_state": {"method": "r²SCAN+rVV10", "program": "dft", "energy_above_hull_meV_per_atom": 60, "magnetic_order": "none"}, "notes_on_the_results": {"notes": ["Every transition is moved up by 0.55 eV, which makes the least direct gap 3.59 eV, as in HSE06. The band gap in HSE06 is 3.53 eV, and without phonons nothing is absorbed between the two.", "The transition across r²SCAN+rVV10's least direct gap, at the zone-boundary point k = (0, 0, 1.5), is allowed: its Kane energy 2|p|²/m is 1.52 eV, as a mean over polarisations (0.00 across c and 4.6 along c).", "Some polarisation reaches 1 per μm at 3.59 eV, and at 3.83 eV all of them do, a spread of 0.24 eV. By axis, it is first reached at 3.83 eV across c and 3.59 eV along c.", "Up to 11 eV, the mean ε₂, smoothed by 0.1 eV, has 5 peaks, of which the lowest in energy and the most prominent are 2.2 at 4.1 eV, 3.7 at 5.2 eV, 3.9 at 6.6 eV and 3.9 at 9.1 eV.", "The remaining notes are on the crystal's structure and ground state.", "The crystal's relaxation moved far from the starting structure."]}, "run_times": {"this_property": ["HSE06 single point with band energies (10 atoms, 3×3×3 k-mesh, bands at 6 k-points): 54 s on 16 vCPUs (Intel Xeon).", "r²SCAN+rVV10 single point with independent-particle optics (10 atoms, 4×4×4 k-mesh, 102 bands, k·p interpolation between the k-points): 57 s on 4 vCPUs (Intel Xeon).", "r²SCAN+rVV10 single point with independent-particle optics (10 atoms, 4×4×4 k-mesh, 1 k-point for the optics, 24 empty bands): 68 s on 4 vCPUs (Intel Xeon).", "Together these used 23 vCPU-minutes."]}}